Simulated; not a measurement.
{"property": "how strain changes a point defect's energies", "host": "bcc W", "formula": "W", "defect": "Cu on a site of W", "symbol": "Cu_W", "method": "Plane-wave PAW DFT, in a supercell of 128 sites with 6×6×6 k-points, Methfessel–Paxton smearing of 0.2 eV and the defect's own symmetry, at 0 K and without vibrations, dispersion or spin–orbit coupling. It started on that site and was rattled and relaxed, and no other site was searched. PBEsol relaxed the atoms to 0.005 eV/Å without strain, and to 0.01 at each strain of the series. r²SCAN and RPBE each moved the atoms again, without strain. Each method has its own lattice and elastic constants, and its cutoff's middle is 390 eV in PBEsol, 450 eV in r²SCAN and 390 eV in RPBE. Each relaxed cell was searched for lower electronic states of that symmetry. A strained one starts from the unstrained structure and magnetic order, so another form may come lower under strain. Dipoles come from the stress less the perfect supercell's, averaged over the defect's own symmetry.", "known_error": "On about 4×4×4 k-points the main method (PBEsol, or RPBE in Fe, Co and Ni) missed 63 measured volumes of solutes and vacancies in elemental metals by just over 25% of their mean size on average, with every clear sign right, which narrowly fails a mark that was set beforehand. It was worst in iron and for both vacancies that were checked, whose contractions came out about twice the measured ones. No compound was checked. The series' departures from straight lines depend on the k-mesh, and are unsure.", "definitions": "Strain and stress are positive in tension. The conventional cell's a lies along x and its b in the plane of x and y, and tensors are listed as xx, yy, zz, yz, xz and xy. The elastic dipole is minus the formation energy's slope in the strain, with the atoms' chemical potentials fixed. The relaxation volume is that energy's slope in the pressure, where 1 Å³ is 6.24 meV/GPa. It's the crystal's change of volume at a fixed number of sites. An atom's listed neighbours are only its nearest, and may leave out bonds that are over about a tenth longer. Under biaxial strain the crystal is a film on the named plane with a free face, and under uniaxial stress a bar along the named direction with free sides, both by linear elasticity.", "notes": [], "host_crystal": {"space_group": "Im-3m", "a_b_c_Å": {"PBEsol": [3.154, 3.154, 3.154], "r²SCAN": [3.169, 3.169, 3.169], "RPBE": [3.197, 3.197, 3.197]}, "volume_per_atom_Å3": {"PBEsol": 15.69, "r²SCAN": 15.91, "RPBE": 16.34}, "bulk_modulus_GPa": {"PBEsol": 322, "r²SCAN": 319, "RPBE": 293}, "elastic_constants_in_PBEsol_GPa": {"C11": 549, "C12": 209, "C44": 149}}, "structure_in_PBEsol": {"point_group_within_0.04_Å": "m-3m", "in_words": "One Cu has 8 W at 2.74 Å, and lies on a site of W, which in the perfect crystal has 8 neighbours at a mean 2.73 Å.", "nearest_atoms_Å": ["Cu 0.00 0.00 0.00", "W 1.58 1.58 -1.58", "W -1.58 -1.58 1.58", "W -1.58 -1.58 -1.58", "W -1.58 1.58 -1.58", "W 1.58 1.58 1.58", "W 1.58 -1.58 -1.58", "W 1.58 -1.58 1.58", "W -1.58 1.58 1.58"]}, "Bader_charges_and_volumes_in_PBEsol": "Cu -0.24 e and 12.2 Å³", "elastic_dipole_eV": {"PBEsol": [-6.0, -6.0, -6.0, 0.0, 0.0, 0.0], "r²SCAN": [-6.1, -6.1, -6.1, 0.0, 0.0, 0.0], "RPBE": [-4.9, -4.9, -4.9, 0.0, 0.0, 0.0]}, "relaxation_volume_Å3": {"PBEsol": -3.0, "r²SCAN": -3.0, "RPBE": -2.7}, "slopes_of_the_formation_energy": {"meV_per_%_of_biaxial_strain": {"(1 1 0)": {"PBEsol": 71, "r²SCAN": 72, "RPBE": 59}}, "meV_per_%_of_strain_under_uniaxial_stress": {"[1 0 0]": {"PBEsol": 27, "r²SCAN": 28, "RPBE": 22}}}, "agreement_of_the_methods": "Each of the defect's volumes and slopes has 3 methods. Of the 3 that aren't close to zero, they agree on every sign, and their range is a median 19% of the largest size.", "series_in_PBEsol": {"hydrostatic_pressure": {"volume_change_%": [-1.5, 0.0, 1.5], "pressure_GPa": [5.0, 0.0, -4.67], "defect": {"change_in_formation_energy_meV": [-96, 0, 86], "mean_distance_from_Cu_to_its_8_nearest_W_Å": [2.723, 2.739, 2.754]}}, "biaxial_strain_on_(1 1 0)": {"strain_%": [-2.0, -1.0, 0.0, 1.0, 2.0], "stress_GPa": [-12.59, -5.97, 0.0, 5.35, 10.14], "volume_change_per_unit_strain": 1.17, "defect": {"change_in_formation_energy_meV": [-182, -82, 0, 59, 100], "mean_distance_from_Cu_to_its_8_nearest_W_Å": [2.715, 2.727, 2.739, 2.751, 2.764]}}, "uniaxial_stress_along_[1 0 0]": {"strain_%": [-1.0, 0.0, 1.0], "stress_GPa": [-4.45, 0.0, 4.21], "volume_change_per_unit_strain": 0.45, "defect": {"change_in_formation_energy_meV": [-37, 0, 18], "mean_distance_from_Cu_to_its_8_nearest_W_Å": [2.734, 2.739, 2.744]}}}, "run_times": ["PBEsol relaxation, in the DFT code (128 atoms): 94 s on 32 vCPUs (AMD EPYC).", "PBEsol relaxation and search for lower states of the perfect supercell, in the DFT code (128 atoms): 66 s on 32 vCPUs (AMD EPYC).", "PBEsol relaxation and search for lower states, in the DFT code (128 atoms): 654 s on 32 vCPUs (Intel Xeon).", "PBEsol relaxations and searches for lower states under strain of the perfect supercell, in the DFT code, 3 runs (128 atoms): 230 to 774 s each on 32 vCPUs (AMD EPYC).", "PBEsol relaxations and searches for lower states under strain, in the DFT code, 3 runs (128 atoms): 993 to 2,021 s each on 32 vCPUs (AMD EPYC, Intel Xeon).", "r²SCAN relaxation and search for lower states of the perfect supercell, in the DFT code (128 atoms): 96 s on 32 vCPUs (AMD EPYC).", "r²SCAN relaxation and search for lower states, in the DFT code (128 atoms): 972 s on 32 vCPUs (Intel Xeon).", "RPBE relaxation and search for lower states of the perfect supercell, in the DFT code (128 atoms): 68 s on 32 vCPUs (AMD EPYC).", "RPBE relaxation and search for lower states, in the DFT code (128 atoms): 302 s on 32 vCPUs (AMD EPYC)."]}